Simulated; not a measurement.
{"material": "amorphous SiO₂/largely crystalline HfO₂ with an oxide layer of 75% Ga and 25% Ba", "family": "dipole layers between amorphous silica and largely crystalline hafnia", "design": {"dopant": "Ga", "codopant": "Ba", "share": 25}, "added_cations_1e14_per_cm2": {"Ba": 1.81, "Ga": 5.44}, "method": "Learned potentials made this structure. NEP89 quenched the two films, and PET-MAD relaxed them, and then, with every mass set to 25 u, melted the middle of the stack at 5000 K, held it at 3200 K for 4.5 ps, cooled it to 1400 K in 9 ps and then to 100 K, and relaxed it. r²SCAN at 500 eV (PAW, Γ point, dipole correction) then relaxed it for up to 12 steps, towards 0.12 eV/Å. Atoms tagged 0 stayed where the potentials put them, and those tagged 2 moved as one body. The undoped stacks' and crystalline oxides' values were calculated beforehand in the DFT code, with the same PAW files. A threshold shift is the vacuum step of a blank, which is the same stack with a layer of HfO₂, less this stack's.", "check_against_measurements": "This method missed its check: for six elements, differences between mean shifts were 0.32 V off, where 0.25 was allowed and predicting no change gives 0.44. That supports a large change's direction, and not its size. The other quantities are unchecked. No measured shift was compared for Ba. No measured shift was compared for Ga.", "limits": "There is no silicon channel, gate metal or fixed charge, and the layer was put at the interface by hand. The potentials have no explicit long-range electrostatics. PET-MAD's energies favour large dipoles more than r²SCAN's do, so it probably exaggerates differences between layers. The slab's free faces can set its gap. The melt's height is fixed by an assumed volume for each oxide, which the added thickness mostly repeats.", "note": "This is one small glass. Its step scatters from glass to glass by 0.6 to 1.2 V, depending on the layer, so only the mean of many is a prediction. A state's shares are as the DFT code divides it among the atoms, and another division would give other shares.", "zero_of_the_shifts": "The blank only adds HfO₂ to HfO₂, which should shift nothing, yet its vacuum step lies 0.26 ± 0.05 V from that of the stack with no layer, for an unknown cause. So the zero of these shifts is unsure by about that much, and those from the blank were mostly more negative than the measured ones.", "threshold_shift_of_all_cells_V": {"mean": -0.39, "standard_error": 0.079, "cells": 128, "mean_from_the_stack_with_no_layer": -0.126}, "r2SCAN": {"vacuum_step_hafnia_less_silica_eV": -0.441, "slab_gap_eV": 3.955, "highest_filled_state_shares": {"O": 0.94, "Si": 0.0, "Hf": 0.02, "Ga": 0.02, "Ba": 0.01}, "lowest_empty_state_shares": {"O": 0.52, "Si": 0.02, "Hf": 0.34, "Ga": 0.12, "Ba": 0.01}, "threshold_shift_V": -0.566, "largest_force_left_eV_per_angstrom": 0.112, "dopants": {"Ba": {"effective_coordination_number": 6.75, "oxygen_bond_angstrom": 2.768, "share_of_its_oxygens_on_Si": 0.33, "share_of_its_oxygens_on_Hf": 0.67}, "Ga": {"effective_coordination_number": 4.12, "oxygen_bond_angstrom": 1.886, "share_of_its_oxygens_on_Si": 0.11, "share_of_its_oxygens_on_Hf": 0.78}}, "Si_O_Si_bridges": 45, "oxygens_on_one_Si": 6, "O_O_bonds": 0}, "structure_from_the_learned_potentials": {"cell_angstrom": [10.5, 10.5, 29.0], "elements": "O Si O Si O O O O O O Si O Si O O O O Si O Si O O O Si O O Si O O O O Si Si Si O O Si O Si O O O O O O O Si Si Si O Si O Si Si O Si O O O O Si O Si Si O O O O O O Si O O Hf O O Hf Hf Hf Hf O Hf O O Hf O Hf Hf Hf Hf O Hf O O O Hf O O Hf Hf O O O O O O O O O O O Hf Hf O O O O O Hf O Hf Hf O Hf Hf O O O Hf O O O O O O O Hf O O O O O O O Ga O O Ba Ga O Ga O Ga O O O O Ga O O Ba Ga O", "tags": "0111001110100100101001000110011000001110001100011101000001111011111110112112122221121222211112211221122221221212112122212112111222211211111212111111111111111111111", "positions_angstrom": [[3.092, 1.121, 7.714], [8.979, 6.778, 11.863], [5.524, 5.852, 9.606], [6.16, 0.111, 10.45], [2.183, 6.984, 5.923], [3.866, 6.94, 7.963], [1.636, 2.269, 9.638], [9.88, 7.372, 10.613], [2.359, 0.998, 11.836], [9.058, 6.115, 8.632], [2.955, 10.135, 11.054], [5.565, 9.463, 7.556], [1.804, 0.98, 8.679], [0.546, 5.138, 10.223], [3.583, 2.873, 5.9], [0.832, 9.074, 6.561], [0.719, 3.202, 11.943], [8.568, 6.41, 7.122], [2.134, 10.185, 9.641], [7.041, 9.083, 8.117], [3.903, 4.361, 8.197], [9.86, 5.537, 12.507], [1.005, 6.893, 8.234], [4.42, 4.039, 6.683], [9.868, 6.897, 6.232], [3.423, 9.9, 14.758], [8.412, 1.143, 12.099], [9.535, 0.22, 5.553], [8.294, 2.97, 8.182], [8.875, 7.958, 12.936], [4.571, 10.432, 10.797], [8.001, 0.454, 6.086], [0.483, 0.132, 6.288], [3.167, 1.306, 6.109], [6.786, 10.088, 5.348], [8.024, 4.979, 6.499], [3.438, 4.959, 11.705], [7.008, 3.834, 10.449], [8.077, 2.886, 14.563], [7.524, 7.674, 7.363], [7.779, 2.079, 5.907], [0.487, 0.898, 7.735], [6.847, 9.285, 9.736], [7.298, 6.91, 18.138], [7.997, 10.326, 7.615], [5.934, 3.531, 6.889], [3.774, 6.914, 6.319], [7.644, 2.537, 9.655], [1.938, 2.436, 11.203], [2.734, 8.896, 12.011], [7.532, 3.424, 6.831], [5.957, 6.779, 15.65], [3.947, 5.738, 9.07], [5.308, 9.598, 5.959], [4.627, 8.132, 5.607], [0.841, 7.464, 6.71], [4.285, 0.281, 5.541], [9.392, 0.018, 12.763], [8.748, 1.757, 10.599], [7.492, 6.221, 11.456], [9.615, 9.184, 13.732], [4.343, 5.45, 5.855], [10.446, 6.41, 9.406], [6.312, 5.25, 10.888], [6.416, 1.441, 9.525], [2.072, 5.314, 12.538], [3.296, 3.336, 11.454], [3.065, 5.816, 10.37], [8.904, 9.259, 15.185], [1.712, 0.873, 5.476], [0.643, 4.834, 11.838], [8.974, 3.36, 18.773], [3.786, 3.143, 21.645], [4.016, 5.991, 15.808], [9.276, 2.288, 15.481], [8.987, 8.389, 23.6], [5.658, 6.438, 19.294], [10.283, 3.138, 23.228], [2.372, 8.391, 22.127], [5.035, 3.139, 23.23], [6.507, 10.139, 21.838], [5.543, 2.89, 16.458], [1.249, 10.331, 17.258], [9.036, 6.638, 21.642], [8.484, 10.119, 19.443], [8.986, 1.391, 23.6], [10.283, 6.638, 23.228], [10.285, 10.138, 23.229], [7.62, 1.389, 22.124], [0.312, 3.43, 19.643], [2.136, 8.882, 19.807], [6.961, 3.18, 19.291], [4.948, 8.195, 19.831], [9.035, 10.137, 21.643], [3.738, 8.392, 23.603], [9.328, 1.894, 17.394], [0.754, 2.903, 17.772], [3.737, 4.895, 23.604], [2.371, 4.892, 22.128], [4.858, 10.185, 19.532], [7.948, 4.467, 14.918], [0.928, 4.889, 23.65], [3.737, 1.392, 23.602], [8.987, 4.89, 23.601], [1.258, 6.641, 21.839], [3.212, 7.087, 14.478], [9.037, 3.139, 21.642], [6.18, 8.388, 23.648], [10.476, 5.471, 18.939], [6.509, 3.138, 21.839], [4.558, 4.181, 15.187], [5.035, 10.138, 23.229], [10.283, 8.89, 16.769], [7.807, 8.32, 20.155], [6.179, 1.388, 23.651], [6.626, 2.194, 14.832], [1.258, 3.139, 21.841], [1.258, 10.141, 21.84], [7.622, 4.889, 22.124], [7.737, 1.432, 20.1], [2.37, 1.39, 22.128], [7.515, 5.836, 16.321], [9.857, 8.496, 18.738], [7.62, 8.389, 22.125], [3.698, 3.158, 19.52], [3.717, 3.313, 17.55], [5.229, 1.806, 19.476], [3.786, 10.14, 21.644], [5.034, 6.638, 23.228], [6.507, 6.638, 21.837], [3.787, 6.642, 21.644], [4.11, 6.66, 17.854], [4.686, 1.14, 16.295], [0.929, 8.389, 23.652], [7.61, 5.143, 20.022], [10.284, 1.028, 19.395], [8.918, 6.757, 19.418], [2.123, 4.405, 19.961], [1.949, 5.079, 16.294], [0.929, 1.388, 23.652], [5.047, 5.103, 12.006], [6.179, 4.888, 23.65], [6.589, 10.029, 18.68], [5.171, 4.513, 19.748], [1.355, 0.021, 19.21], [8.938, 10.411, 17.425], [0.648, 8.884, 14.225], [6.348, 9.641, 16.157], [2.132, 3.266, 16.534], [2.456, 1.421, 19.925], [2.938, 0.321, 16.293], [7.238, 2.139, 17.494], [0.661, 5.981, 17.237], [9.509, 6.706, 16.622], [1.493, 7.657, 17.193], [6.917, 0.424, 11.889], [2.237, 1.872, 15.433], [2.486, 8.632, 13.844], [3.81, 9.729, 17.835], [8.371, 2.471, 13.011], [4.264, 1.707, 13.639], [2.949, 8.092, 18.321], [6.46, 4.543, 17.48]]}, "structure_after_r2SCAN": {"cell_angstrom": [10.5, 10.5, 29.0], "elements": "O Si O Si O O O O O O Si O Si O O O O Si O Si O O O Si O O Si O O O O Si Si Si O O Si O Si O O O O O O O Si Si Si O Si O Si Si O Si O O O O Si O Si Si O O O O O O Si O O Hf O O Hf Hf Hf Hf O Hf O O Hf O Hf Hf Hf Hf O Hf O O O Hf O O Hf Hf O O O O O O O O O O O Hf Hf O O O O O Hf O Hf Hf O Hf Hf O O O Hf O O O O O O O Hf O O O O O O O Ga O O Ba Ga O Ga O Ga O O O O Ga O O Ba Ga O", "tags": "0111001110100100101001000110011000001110001100011101000001111011111110112112122221121222211112211221122221221212112122212112111222211211111212111111111111111111111", "positions_angstrom": [[3.092, 1.121, 7.714], [8.976, 6.795, 11.842], [5.525, 5.858, 9.59], [6.149, 0.135, 10.433], [2.183, 6.984, 5.923], [3.866, 6.94, 7.963], [1.624, 2.279, 9.615], [9.886, 7.384, 10.595], [2.354, 1.017, 11.798], [9.058, 6.115, 8.632], [2.946, 10.153, 11.03], [5.565, 9.463, 7.556], [1.804, 0.98, 8.679], [0.546, 5.14, 10.216], [3.583, 2.873, 5.9], [0.832, 9.074, 6.561], [0.704, 3.209, 11.928], [8.568, 6.41, 7.122], [2.127, 10.182, 9.615], [7.041, 9.083, 8.117], [3.903, 4.361, 8.197], [9.859, 5.564, 12.491], [1.005, 6.893, 8.234], [4.42, 4.039, 6.683], [9.868, 6.897, 6.232], [3.333, 10.052, 14.659], [8.403, 1.212, 12.051], [9.535, 0.22, 5.553], [8.294, 2.97, 8.182], [8.856, 8.003, 12.88], [4.564, 10.448, 10.778], [8.001, 0.454, 6.086], [0.483, 0.132, 6.288], [3.167, 1.306, 6.109], [6.786, 10.088, 5.348], [8.024, 4.979, 6.499], [3.431, 4.979, 11.699], [6.989, 3.837, 10.428], [8.043, 3.078, 14.439], [7.524, 7.674, 7.363], [7.779, 2.079, 5.907], [0.487, 0.898, 7.735], [6.841, 9.302, 9.73], [7.203, 7.182, 17.94], [7.997, 10.326, 7.615], [5.934, 3.531, 6.889], [3.774, 6.914, 6.319], [7.624, 2.548, 9.636], [1.922, 2.453, 11.18], [2.695, 8.906, 11.958], [7.532, 3.424, 6.831], [5.908, 6.963, 15.471], [3.947, 5.738, 9.07], [5.308, 9.598, 5.959], [4.627, 8.132, 5.607], [0.841, 7.464, 6.71], [4.285, 0.281, 5.541], [9.388, 0.08, 12.673], [8.746, 1.77, 10.539], [7.497, 6.226, 11.427], [9.569, 9.258, 13.656], [4.343, 5.45, 5.855], [10.447, 6.41, 9.404], [6.308, 5.257, 10.876], [6.394, 1.455, 9.488], [2.066, 5.318, 12.531], [3.274, 3.365, 11.402], [3.062, 5.838, 10.363], [8.808, 9.392, 15.069], [1.712, 0.873, 5.476], [0.638, 4.842, 11.835], [8.896, 3.646, 18.617], [3.644, 3.467, 21.463], [3.991, 6.132, 15.71], [9.26, 2.523, 15.351], [8.844, 8.713, 23.417], [5.608, 6.762, 19.192], [10.141, 3.462, 23.045], [2.23, 8.715, 21.944], [4.893, 3.463, 23.047], [6.364, 10.463, 21.655], [5.476, 3.072, 16.327], [1.132, 10.605, 17.1], [8.893, 6.962, 21.46], [8.352, 10.4, 19.273], [8.844, 1.715, 23.417], [10.141, 6.962, 23.045], [10.142, 10.462, 23.046], [7.478, 1.712, 21.942], [0.237, 3.705, 19.486], [2.02, 9.18, 19.663], [6.893, 3.49, 19.119], [4.797, 8.51, 19.663], [8.893, 10.461, 21.46], [3.595, 8.715, 23.421], [9.252, 2.14, 17.266], [0.676, 3.168, 17.615], [3.594, 5.219, 23.421], [2.228, 5.216, 21.946], [4.758, 10.499, 19.388], [7.894, 4.667, 14.75], [0.785, 5.213, 23.468], [3.594, 1.716, 23.42], [8.844, 5.214, 23.418], [1.116, 6.964, 21.656], [3.181, 7.199, 14.374], [8.894, 3.463, 21.459], [6.038, 8.712, 23.465], [10.377, 5.74, 18.813], [6.366, 3.462, 21.656], [4.525, 4.347, 15.01], [4.892, 10.462, 23.046], [10.206, 9.132, 16.65], [7.642, 8.59, 19.966], [6.037, 1.712, 23.468], [6.596, 2.379, 14.714], [1.115, 3.463, 21.658], [1.116, 10.465, 21.657], [7.479, 5.212, 21.942], [7.611, 1.722, 19.922], [2.228, 1.714, 21.946], [7.454, 6.045, 16.169], [9.758, 8.788, 18.623], [7.478, 8.713, 21.942], [3.602, 3.502, 19.342], [3.636, 3.58, 17.359], [5.107, 2.126, 19.262], [3.644, 10.464, 21.462], [4.892, 6.962, 23.046], [6.364, 6.962, 21.655], [3.644, 6.966, 21.461], [4.076, 6.946, 17.705], [4.616, 1.331, 16.117], [0.786, 8.713, 23.469], [7.49, 5.47, 19.843], [10.159, 1.289, 19.219], [8.831, 7.053, 19.232], [2.021, 4.732, 19.78], [1.884, 5.312, 16.171], [0.786, 1.712, 23.469], [5.044, 5.104, 11.981], [6.037, 5.212, 23.467], [6.467, 10.328, 18.512], [5.06, 4.846, 19.572], [1.25, 0.31, 19.047], [8.828, 10.655, 17.258], [0.588, 8.976, 14.181], [6.252, 9.776, 16.042], [2.04, 3.486, 16.357], [2.275, 1.787, 19.749], [2.848, 0.545, 16.15], [7.183, 2.392, 17.345], [0.616, 6.229, 17.124], [9.444, 6.936, 16.533], [1.423, 7.913, 17.1], [6.903, 0.486, 11.86], [2.184, 2.089, 15.264], [2.427, 8.737, 13.796], [3.684, 10.03, 17.714], [8.351, 2.57, 12.909], [4.311, 1.814, 13.523], [2.898, 8.359, 18.217], [6.383, 4.77, 17.308]]}, "run_times": ["melt and quench of 2 cells with the learned potential PET-MAD, 64 runs (163 atoms): 2,168 to 7,586 s each on 4 vCPUs (AMD EPYC, Intel Xeon).", "r²SCAN relaxation, 128 runs (163 atoms): 116 to 710 s each on 16 vCPUs (AMD EPYC, Intel Xeon).", "HSE06 single point, 4 runs (163 atoms): 454 to 679 s each on 16 vCPUs (AMD EPYC)."]}